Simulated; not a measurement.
{"formula": "ScInO3", "space_group": "Pnma", "property": "Seebeck coefficient against doping and temperature", "of": {"carriers": "holes"}, "method": {"name": "Boltzmann equation at a constant relaxation time, on HSE06's bands with spin–orbit coupling, as our own script fitted them to its levels and r²SCAN's", "program": "The DFT code and BoltzTraP2 26.3.1", "known_error": "In our only tests with gaps over 1 eV in r²SCAN, on three oxides and TiCoSb, whose gaps reach 2.2 eV, it fell short of all 14 measured coefficients, typically by a third. Our checks add no k-points between the lines that a note describes, so a value can occasionally be off by several times what they show, above all where many bands cross near an edge, as in a supercell."}, "notes": ["Each mass is that of one parabolic band with as many holes and the same conductivity or Seebeck coefficient.", "The values without an axis are for grains of all orientations side by side.", "While one sign of carrier conducts, the coefficient depends on how the relaxation time changes with energy, and not on its length. The second set of values has scattering in proportion to the density of states, which in doped crystals missed measurements by more, nearly always falling short, and sometimes had the wrong sign.", "Doping only moves the Fermi level in the static crystal's bands, which is crude at 10²¹ per cm³. Phonon drag and polarons are left out, and whether the crystal can be so doped or so heated isn't calculated.", "The remaining notes are on the crystal's structure and ground state.", "The gap in r²SCAN is typically 20 to 30% too narrow, by our tests."], "caution": "Some of these results are doubtful; see the notes after them.", "values": {"net_doping_per_cm3": [1e+18, 1e+19, 1e+20, 1e+21], "seebeck_coefficient_microvolt_per_K": {"300 K": [577, 380, 194, 63], "600 K": [679, 481, 288, 125], "900 K": [748, 550, 354, 177]}, "seebeck_coefficient_with_scattering_by_density_of_states_microvolt_per_K": {"300 K": [522, 326, 143, 13], "600 K": [610, 412, 218, 47], "900 K": [666, 468, 272, 88]}, "seebeck_coefficient_by_axis_microvolt_per_K": {"a": {"300 K": [579, 382, 195, 59], "600 K": [674, 476, 281, 109], "900 K": [733, 535, 338, 156]}, "b": {"300 K": [564, 367, 181, 67], "600 K": [693, 495, 305, 181], "900 K": [804, 606, 412, 247]}, "c": {"300 K": [581, 384, 197, 73], "600 K": [687, 489, 295, 131], "900 K": [749, 551, 354, 172]}}, "conductivity_over_relaxation_time_1e18_per_ohm_m_s": {"300 K": [0.017, 0.17, 1.7, 15], "600 K": [0.015, 0.15, 1.5, 13], "900 K": [0.012, 0.12, 1.2, 10]}, "conductivity_over_relaxation_time_by_axis_1e18_per_ohm_m_s": {"a": {"300 K": [0.033, 0.33, 3.3, 29], "600 K": [0.029, 0.29, 2.8, 23], "900 K": [0.022, 0.22, 2.1, 17]}, "b": {"300 K": [0.0077, 0.077, 0.73, 5.2], "600 K": [0.0064, 0.064, 0.63, 5.6], "900 K": [0.006, 0.06, 0.59, 5.8]}, "c": {"300 K": [0.011, 0.11, 1.1, 10], "600 K": [0.01, 0.1, 1.0, 9.0], "900 K": [0.0083, 0.083, 0.82, 7.1]}}, "fermi_level_below_the_valence_band_top_eV": {"300 K": [-0.11, -0.05, 0.02, 0.16], "600 K": [-0.28, -0.16, -0.03, 0.13], "900 K": [-0.48, -0.3, -0.12, 0.09]}, "conductivity_mass_in_electron_masses": {"300 K": [1.6, 1.6, 1.6, 1.9], "600 K": [1.8, 1.8, 1.9, 2.3], "900 K": [2.3, 2.4, 2.4, 2.8]}, "seebeck_mass_in_electron_masses": {"300 K": [1.9, 1.9, 2.0, 2.1], "600 K": [2.1, 2.1, 2.1, 2.4], "900 K": [2.4, 2.4, 2.4, 2.6]}, "highest_power_factor_over_relaxation_time_1e10_W_per_m_K2_s": {"300 K": 7.2, "600 K": 20, "900 K": 32}, "doping_at_that_power_factor_per_cm3": {"300 K": 3e+20, "600 K": 8e+20, "900 K": 1e+21}, "seebeck_coefficient_at_that_power_factor_microvolt_per_K": {"300 K": 122, "600 K": 138, "900 K": 177}, "gap_of_these_bands_eV": 4.44}, "structure": {"cell": {"a": 5.539, "b": 8.197, "c": 5.263}, "sites": [["Sc", "4c", 0.0527, 0.25, 0.4791], ["In", "4a", 0, 0, 0], ["O", "4c", 0.4036, 0.25, 0.6642], ["O", "8d", 0.1839, 0.5872, 0.6797]], "relaxed_in": "r²SCAN", "starting_structure": "a guess, made by putting other elements into a known structure and scaling its cell"}, "ground_state": {"method": "r²SCAN", "program": "dft", "energy_above_hull_meV_per_atom": 141, "magnetic_order": "none"}, "notes_on_the_results": {"notes": ["The bands are r²SCAN's, corrected by a fit to HSE06's own levels at 38 k-points. Near the edges the fit misses a point that is left out of it by about 5 meV, on average.", "The bands have a gap of 4.44 eV, against a gap of 3.57 eV in r²SCAN with spin–orbit coupling.", "Within 0.3 eV of their top, the valence bands have maxima at Γ (one valley), at the zone-boundary point k = (0.5, 0, 0.5) (one valley, 0.27 eV lower) and at the zone-boundary point k = (0.5, 0, 0.5) (one valley, 0.29 eV lower). Here k is in the reciprocal axes of the conventional cell. Valleys with a barrier of under 15 meV between them count as one. Where two bands cross, the interpolation can make the crossing look like a valley.", "The sums count the calculated bands' states within 1.2 eV of the band edges, with BoltzTraP2's limit on the Fermi function's argument (fd._FD_XMAX) set to 60. For the second set, our script finds the mean squared velocity at each energy in bins of 0.005 meV, on up to eight randomly shifted k-meshes.", "BoltzTraP2 interpolated the bands from 288 k-points that symmetry leaves distinct, and misses further points near the edges by about 1 meV. The crystal's lattice planes lie up to 8.2 Å apart, so each k-point near a band edge was put on a line of 12 across the zone, at right angles to those planes. As a check, the sums were repeated with lines of half as many, and with a Fourier series that is smoother from one line to the next, each time with other random shifts. That changes the given tables of Seebeck coefficients and conductivities by 3% or less, with a coefficient's size taken as at least 86 μV/K and at most 500.", "The highest power factor is sought among the dopings of 10¹⁷ to 10²¹ per cm³ that give the coefficient the carriers' own sign, and leave the Fermi level within 0.5 eV of the gap. At 900 K it is still rising at one of those limits.", "The remaining notes are on the crystal's structure and ground state.", "Another structure of this formula, one from OQMD in space group R-3, lies 103 meV per atom below the crystal."]}, "run_times": {"this_property": ["r²SCAN+SOC single point with band energies, 5 runs (20 atoms, 36 k-points): from 10 s (bands at 6 k-points) to 28 s (bands at 59 k-points) on 16 vCPUs (AMD EPYC), summing to 83 s.", "Gaussian-process model of a hybrid's correction to the bands, 3 runs: 1 to 2 s each on 4 vCPUs (AMD EPYC), summing to 4 s.", "HSE06+SOC single point with band energies, 3 runs (20 atoms, 18 k-points, light settings): from 80 s to 88 s (both of those: bands at 9 k-points) on 16 vCPUs (AMD EPYC), summing to 4.2 min.", "r²SCAN+SOC single point with band energies, 3 runs (20 atoms, 36 k-points): from 58 s (bands at 63 k-points) to 87 s (bands at 62 k-points) on 16 vCPUs (Intel Xeon), summing to 3.8 min.", "BoltzTraP2, band interpolation and Boltzmann transport, 3 runs (20 atoms, 14 bands): from 28 s to 28 s (both of those: 288 irreducible k-points) on 4 vCPUs (AMD EPYC), summing to 84 s.", "BoltzTraP2, band interpolation and search for valleys (20 atoms, 14 bands, 106 irreducible k-points): 4 s on 4 vCPUs (AMD EPYC).", "Together these used 2.6 vCPU-hours."]}}